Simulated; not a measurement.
{"formula": "Sr4In3Ga", "space_group": "Pmm2", "property": "optical response and colour of a metal", "method": {"name": "r²SCAN", "program": "dft", "known_error": "In our tests on 21 metals, its reflectance near 633 nm missed the measured one by 4 percentage points in the median, but by 19 to 28 in copper, TiN and AuAl₂, and in an earlier test by 38 in VN."}, "notes": ["The spectrum is that of independent particles, without local fields or spin–orbit coupling. The free electrons' damping isn't calculated, but taken as 0.1 eV. The transitions between bands are smeared by 0.1 eV, and their lifetimes, which would smooth peaks and dips, are left out.", "A reflectance is a flat surface's at normal incidence, and the colour is that of its mirror reflection in daylight. They and ε are means over polarisations. The film is free-standing and has that mean ε, and the sunlight is AM1.5G. The sphere is far smaller than the wavelength, and a value for a range is a mean over photon energy.", "The lowest plasmon is taken as the first energy at which ε₁ rises through zero with an ε₂ under 2, or under 5 if that zero is sharp. The strongest peak of energy loss can lie far higher. Over 8 eV ε₁ often grazes zero, so the plasmon can be many eV wide, and another zero could have counted. Its energy hasn't been tested against measurement."], "structure": {"cell": {"a": 4.451, "b": 4.868, "c": 12.659}, "sites": [["Sr", "1a", 0, 0, 0], ["Sr", "1b", 0, 0.5, 0.282], ["Sr", "1c", 0.5, 0, 0.4947], ["Sr", "1d", 0.5, 0.5, 0.7941], ["In", "1a", 0, 0, 0.7145], ["In", "1b", 0, 0.5, 0.5724], ["In", "1c", 0.5, 0, 0.2078], ["Ga", "1d", 0.5, 0.5, 0.072]], "relaxed_in": "r²SCAN", "starting_structure": "a calculated one from the Alexandria database"}, "values": {"unscreened_plasma_energy_of_free_electrons_eV": 3.39, "least_unscreened_plasma_energy_over_polarisations_eV": 1.3, "polarisation_of_plasmon_and_onset": "along a", "lowest_plasmon_eV": 10.25, "interband_onset_eV": null, "reflectance_percent": {"450 nm": 53, "550 nm": 54, "633 nm": 57, "650 nm": 58}, "permittivity_at_633_nm": {"ε1": -4.8, "ε2": 16}, "interband_ε2": {"0.5 eV": 14, "0.75 eV": 16, "1 eV": 19, "1.25 eV": 19, "1.5 eV": 23, "2 eV": 15, "3 eV": 6.2, "5 eV": 4.6}, "plasmonic_quality_−ε1/ε2_at_633_nm": 0.3, "colour_CIELAB": {"L*": 79, "a*": 1, "b*": 1, "C*": 2}, "sunlight_absorbed_by_an_opaque_piece_percent": 42, "daylight_through_a_10_nm_film_percent": 32, "width_of_hyperbolic_range_eV": 0.92, "absorption_of_a_small_sphere_in_water_um2_per_um3": {"400 to 700 nm": 30, "700 to 1350 nm": 6.0}, "mean_interband_ε2_from_800_to_2500_nm": 18}, "ground_state": {"method": "r²SCAN", "program": "dft", "energy_above_hull_meV_per_atom": 23, "magnetic_order": "none"}, "notes_on_the_results": {"notes": ["The free electrons' plasma energy is 3.39 eV (5.3 along a, 2.1 along b and 1.3 along c). The plasmon is given for light polarised along a, where the crystal conducts best. That polarisation's ε₁ first rises through zero at 3.78 eV, but with an ε₂ of 3.2 that is too damped to count as a plasmon. With such a loss a zero counts only if its width is under a fifth of its energy, and this one's width is 3.76 eV. The lowest zero that is sharp, or has little loss, is the plasmon at 10.25 eV.", "Up to 8 eV, the mean ε₂ of the transitions between bands has a local peak of 23 at 1.6 eV. For light polarised along a, the ε₂ of the transitions between bands is already over 1 at 0.3 eV, the lowest energy that is looked at, so no onset is given. A clear window, in which it stays under 1 just above the plasmon, is looked for only where the plasmon lies under 5 eV.", "At 633 nm, depending on the polarisation, it reflects 55% along a, 57% along b and 60% along c, a contrast of 5 points.", "The absorption of a small sphere of it in water has no strong, clear peak between 0.5 and 5 eV, but rises to 81 μm² per μm³ by 5 eV. The sphere's plasmon needs ε₁ near −3.5 and a small ε₂.", "From 0.40 eV to 1.32 eV the crystal is hyperbolic: ε₁ is negative for one polarisation and positive for another, and in both larger in size than ε₂. The loss matters least at 0.73 eV, where ε is −51 + 24i along a, 35 + 16i along b and 19 + 14i along c. Its lower end is set by the positive ε₁, and just beyond it ε is 15 + 15i along c. Its upper end is set by the positive ε₁, and just beyond it ε is 21 + 22i along c."]}, "run_times": {"this_property": ["r²SCAN single point with independent-particle optics (8 atoms, 240 k-points, 120-point k-mesh for the optics, 141 bands, k·p interpolation between the k-points): 2.6 min on 4 vCPUs (AMD EPYC)."]}}